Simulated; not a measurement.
{"formula": "Y3Co7Ga2", "space_group": "R-3m", "property": "orbital make-up of the electronic states", "method": {"name": "r²SCAN, with Löwdin's projections of the states", "program": "our DFT code", "known_error": "In our tests on 61 crystals, our DFT code and VASP agreed within 0.05 eV on a centre and 1 point on a share nine times in ten, but another choice of orbitals often changes a share by 10 to 60% of itself, and typically moves a centre by 0.1 eV, or by 0.3 for an early metal's d and 0.7 for a metal's p."}, "notes": ["Our DFT code projects the states on free atoms' orbitals, made orthogonal by Löwdin's method, and our own script averages over energy, so counts and shares are approximate.", "A shell's centre is the mean energy of the middle 80% of its filled states, over all its element's atoms, and its marks are the means around their 10% and 90% points. Its count includes its share of the bonds, so a formally empty shell has one too.", "Energies are from the Fermi level, and states are counted down to −12 eV, or −17 for Y 4d, Ga 4s and Ga 4p. A shell may have gaps between its marks, so its centre is a mean and needn't be a level. Weight in a distant band can pull a mark far out, and the centre too.", "Densities of states are of both spins, and are converged to about 5%, except beside narrow peaks and in dips. Those at the Fermi level are averaged over about 0.1 eV, so beside a steep edge they take in its tail.", "The rest of the states lies in shells that aren't named, such as most elements' outer s, or in no orbital, as between the atoms. Most metals' empty p shells aren't projected on, so their neighbours' counts and shares take in part of that weight.", "The d shell of Y is wide enough to take in part of the neighbours' states, so its weight in the filled states and at the Fermi level can be too high.", "The remaining notes are on the crystal's structure and ground state.", "r²SCAN puts the magnetic metals Cr, Fe and Co too low in energy beside many of their compounds, so one that has been made can seem unstable, most of all where that element is among its competing phases.", "r²SCAN can give a metal moments that are too large, or that the real one lacks, and can choose the wrong order."], "structure": {"cell": {"a": 5.158, "c": 23.656}, "sites": [["Y", "3a", 0, 0, 0], ["Y", "6c", 0, 0, 0.1403], ["Co", "3b", 0, 0, 0.5], ["Co", "18h", 0.1643, 0.8357, 0.4165], ["Ga", "6c", 0, 0, 0.3312]], "relaxed_in": "r²SCAN", "starting_structure": "a calculated one from the Alexandria database"}, "values": {"filled_shells": {"Y 4d": {"electrons_per_atom": 2.3, "centre_eV": -2.35, "lower_mark_eV": -5.1, "upper_mark_eV": -0.6}, "Co 3d": {"electrons_per_atom": 7.8, "centre_eV": -2.24, "lower_mark_eV": -3.8, "upper_mark_eV": -0.7}, "Ga 4s": {"electrons_per_atom": 1.2, "centre_eV": -7.09, "lower_mark_eV": -9.4, "upper_mark_eV": -2.6}, "Ga 4p": {"electrons_per_atom": 2.5, "centre_eV": -3.45, "lower_mark_eV": -6.9, "upper_mark_eV": -0.9}}, "states_at_the_fermi_level_per_eV_per_atom": 0.6, "mean_states_per_eV_per_atom_in_ranges_from_the_fermi_level": {"−1.5 to 0 eV": 1.03, "−0.3 to 0 eV": 0.77, "0 to 0.3 eV": 0.58, "0 to 1.5 eV": 0.82}, "shares_at_the_fermi_level_percent": {"Co 3d": 68, "Y 4d": 16, "Ga 4p": 5, "the rest": 10}, "states_at_the_fermi_level_per_eV_per_atom_of_its_element": {"Y 4d": 0.39, "Co 3d": 0.7, "Ga 4s": 0.016, "Ga 4p": 0.19}}, "ground_state": {"method": "r²SCAN", "program": "our DFT code", "energy_above_hull_meV_per_atom": 84, "magnetic_order": "antiferromagnetic"}, "notes_on_the_results": {"notes": ["Within 1.5 eV of the Fermi level the density of states, per eV and atom and averaged over about 0.1 eV, is highest (1.69) at the lower end of that range. Within 1.5 eV of the Fermi level it is lowest (0.56) at +0.20 eV."]}, "run_times": {"this_property": ["Our DFT code, r²SCAN single point with density of states (24 atoms, 8×8×8 k-mesh, 15×15×15 k-mesh for the density of states, spin-polarised): 3.8 min on 16 vCPUs (AMD EPYC)."]}}